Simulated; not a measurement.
{"formula": "BiCuF5", "space_group": "C2/c", "property": "magnetic ground state among collinear orders", "method": {"name": "r²SCAN+U (U = 3 eV on Cu)", "program": "dft", "known_error": "It can choose the wrong order, or give one to a crystal that really has none, and on three antiferromagnets of divalent Cu in our tests, r²SCAN with a U made the strongest coupling 1.3 to 1.9 times the measured one. Its competing phases and elements may have used one too. Put on one zero, their energies agreed within 0.13 meV per atom in nine of ten, but about one magnetic run in fifty ended in another state."}, "notes": ["The moments are spins alone, and a site's is that within a sphere whose radius is about 0.4 of its atom's shortest bond.", "A label such as F3 counts that element's sites, in the structure's order.", "The values with spin–orbit coupling rest on a further run, with no atom moved and the spins started along c. All the others leave it out.", "In our tests on five chlorides and bromides, the gap in r²SCAN with a U was up to 1.5 eV too narrow. We have tested no fluoride, whose gap may be several eV too narrow.", "Where Cu is beyond divalent, the gap and the moments can be false: r²SCAN with a U gave both to LaCuO₃, whose films are paramagnetic metals (Wang et al., arXiv:2504.07369, 2025)."], "caution": "Some of these results are doubtful; see the notes after them.", "structure": {"cell": {"a": 8.989, "b": 7.06, "c": 7.48, "beta": 114.54}, "sites": [["Bi", "4e", 0, 0.4442, 0.25], ["Cu", "4a", 0, 0, 0], ["F", "4e", 0, 0.0928, 0.25], ["F", "8f", 0.0045, 0.318, 0.9505], ["F", "8f", 0.2295, 0.0132, 0.6182]], "relaxed_in": "r²SCAN+U (U = 3 eV on Cu)", "starting_structure": "a calculated one from the Alexandria database"}, "values": {"magnetic_order": "antiferromagnetic", "kind_of_order_is_decided_in_this_method": true, "net_moment_μB_per_formula_unit": 0.0, "site_moments_μB": {"Cu": [0.8, -0.8], "F3": [0.04, -0.04]}, "with_spin_orbit": {"sizes_of_spin_moments_μB": {"Cu": 0.79}}, "without_it_on_the_same_k_points": {"sizes_of_spin_moments_μB": {"Cu": 0.8}}, "list_of_orders": [{"order": "the ground state's order (spins opposed in all of the Cu–Cu pairs at 3.74 Å, half at 5.72 Å and none at 7.06 Å)", "energy_meV_per_magnetic_atom": -13.6}, {"order": "spins opposed in all of the Cu–Cu pairs at 3.74 Å, half at 5.72 Å and all at 7.06 Å", "energy_meV_per_magnetic_atom": -10.5}, {"order": "spins opposed in half of the Cu–Cu pairs at 3.74 Å, 3/4 at 5.72 Å and none at 7.06 Å", "energy_meV_per_magnetic_atom": -7.1}, {"order": "spins opposed in half of the Cu–Cu pairs at 3.74 Å, half at 5.72 Å and all at 7.06 Å", "energy_meV_per_magnetic_atom": -7.1}, {"order": "parallel spins", "energy_meV_per_magnetic_atom": 0}]}, "ground_state": {"method": "r²SCAN+U", "program": "dft", "energy_above_hull_meV_per_atom": 55}, "notes_on_the_results": {"notes": ["By their coarse meshes of k-points, the list's energies can be several meV off.", "Spins are opposed in all of the Cu–Cu pairs at 3.74 Å. The spins form alternating (001) layers, 3.4 Å apart. The pairs that F bridges at over 140° are Cu–F–Cu at 3.74 Å (141°), all opposed.", "This is the lowest state found from 11 collinear starts. The list's distances and energies, per Cu, are from rougher runs with fewer k-points, on the structure relaxed from parallel spins. With the full k-points, and relaxed only where that promised a gain, this state lies 13.5 meV per Cu below parallel spins. Relaxing this order promised next to no gain, so its structure is the one to which the parallel start relaxed. The list leaves out further states, from −6.8 up.", "The electrons with a U may settle in several states, and this is the lowest that a search found in this cell."]}}